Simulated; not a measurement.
{"property": "hyperfine couplings of a paramagnetic defect, as ESR and ENDOR would see them", "host": "cubic BN", "formula": "BN", "defect": "C on a site of B next to Si on a site of B", "symbol": "C_B–Si_B", "charge": 1, "spin_S": "1/2", "method": "Every coupling is calculated by DFT, and not measured, in the plane-wave PAW program VASP 6.6.1 (a patched build), with the tensors as in Szász, Hornos, Marsman and Gali (Phys. Rev. B 88, 075202). Each is under its method's name: the screened hybrid HSE06; DD-PBE0, an unscreened hybrid with a share of 1/ε∞ = 0.224 of exact exchange (with ε∞ from r²SCAN in our DFT code); the meta-GGA r²SCAN; or the GGA PBEsol. With less exact exchange a trapped carrier tends to spread further. The cell has 216 sites, on r²SCAN's lattice from our DFT code, with the Γ point alone, a cutoff of 400 eV and the PAW files B, C, N and Si_GW. The starting structure and the spin came from an earlier search over sites, shapes and spins, in r²SCAN and HSE06 in our DFT code. HSE06 relaxed it at that spin, aiming at forces under 0.05 eV/Å. Each method was then made self-consistent at that one structure and spin, from HSE06's orbitals. The contact term includes VASP's perturbative term for the core's polarisation at B, C and N, which VASP finds with a GGA's potential in every method. It leaves out the frozen core's polarisation at Si. The calculation is scalar-relativistic, with no spin–orbit coupling, and so has no g shift and no orbital term. It has no vibrations either. Nuclear spins, moments and abundances are from EasySpin's table, after Stone (IAEA INDC(NDS)-0658 and 0650).", "lab_check": "For nuclei other than transition-metal guests' own, the method passed its check against 73 measured couplings of 45 centres: HSE06's median error in a coupling's size was 7%, with 65 within 30%. DD-PBE0's was 7%, r²SCAN's 10% and PBEsol's 19%. HSE06's median error in 16 measured quadrupole couplings' sizes was 8%, and 58 of 71 centres had the point group of their source's model. Signs weren't checked, and many of the measured values were read from abstracts or from others' tables. Another 8 measured centres have no finished calculation.", "known_error": "In tests in HSE06 on a few centres, the largest coupling of the atom with the most spin changed by up to 7% in a cell twice as large (5 centres, in SiC, AlN, Si₃N₄ and HfO₂), by up to 3% with a higher cutoff and finer grids (9 centres), and by under 1% when relaxed further (10). In the first two of those tests, weaker couplings changed by up to 11% and 6%. All of those were at the Γ point. For five more centres in smaller cells of InGaZnO₄, In₂O₃ and ZnO, three of them at a mean-value point, the higher cutoff and finer grids changed none by over 4%. In narrower gaps the spin reaches further, and the errors are larger: for Se⁺ in Si, in PBEsol, 512 sites on a mesh changed the nearest Si's coupling by about 20%, and a weaker one by over a factor of two. Each PAW file was tested on a few small radicals or free ions, against all-electron X2C in PySCF in the same functional, with the coupling's operator by our own code. Each isotope below has VASP's error in a for the worst test with s-like spin, and for the worst with pure p or d spin, whose a comes from polarisation alone, where there was such a test. Those errors are percentages of the all-electron HSE06 value, and a positive one lies on the side away from zero. With p or d spin, much of r²SCAN's and PBEsol's difference from HSE06 in a is this error in the core's treatment, so b and the atoms' spins compare the functionals more fairly. The field gradients weren't tested in that way. Quadrupole couplings of B, Zn, Ga, Ge and In may be somewhat off. Searching 61 defects again, with three times the random moves, found a lower state at 7 of their 183 stable charges (4%).", "definitions": "Couplings are for H = S·A·I, with the state's whole spin S, and include the sign of the isotope's magnetic moment. The isotropic part a is the contact term. The axial part b is half of the dipolar principal value of largest size, so an axial tensor has a + 2b along its axis and a − b across it. At g = 2, 28.0 MHz splits a line by 1 mT. Vzz is the electric field gradient's principal value of largest size, and η is |Vxx − Vyy|/|Vzz|. In the methods other than HSE06, b and Vzz are from the principal values whose axes lie nearest to HSE06's. An atom's spin is the net spin, in electrons, of all the space that is nearer to it than to any other atom, so a vacancy's is shared among its neighbours. The parts by angular momentum are those within its PAW sphere, which misses much of a diffuse orbital and can take in some of a neighbour's. Places are in Å from the defect's middle. They and the axes are in the Cartesian frame of the primitive cell below. A small v is a vacancy.", "notes": ["In the search this charge was never the lowest, at any Fermi level in the gap, so it would be seen only out of equilibrium, as after light or irradiation."], "structure_in_HSE06": {"in_words": "One C lies 0.35 Å from a 4-fold site of B, with 3 N at 1.45 Å. One Si lies on a 4-fold site of B, with 4 N at 1.63 to 1.69 Å. Those two atoms are 2.84 Å apart.", "atoms_as_element_x_y_z_spin": ["C 0.12 1.00 -1.00 0.61", "Si -0.12 -1.00 1.00 0.01", "N -0.92 1.71 -1.71 0.01", "N 0.84 -0.04 -1.72 0.01", "N 0.84 1.72 0.04 0.01", "N -1.19 -0.13 0.13 0.14", "N -1.06 -2.00 2.00 0.00", "N 0.88 -0.04 1.96 0.00", "N 0.88 -1.96 0.04 0.00"]}, "spin_on_all_atoms_by_element": {"HSE06": {"B": 0.16, "C": 0.61, "N": 0.22, "Si": 0.01}, "DD-PBE0": {"B": 0.16, "C": 0.61, "N": 0.22, "Si": 0.01}, "r²SCAN": {"B": 0.17, "C": 0.62, "N": 0.2, "Si": 0.01}, "PBEsol": {"B": 0.21, "C": 0.52, "N": 0.26, "Si": 0.01}}, "isotopes": {"¹³C": {"I": "1/2", "γ/2π_MHz/T": 10.708, "natural_abundance_percent": 1.07, "tests_on_radicals": {"with s-like spin": {"all_electron_a_in_HSE06_MHz": 288, "VASP's_error_percent": {"HSE06": 1, "r²SCAN": 9, "PBEsol": 5}}, "with pure p spin": {"all_electron_a_in_HSE06_MHz": 83.2, "VASP's_error_percent": {"HSE06": 5, "r²SCAN": 40, "PBEsol": 19}}, "VASP's_error_in_b_in_HSE06_percent": 3}}, "²⁹Si": {"I": "1/2", "γ/2π_MHz/T": -8.465, "natural_abundance_percent": 4.6832, "tests_on_radicals": {"with s-like spin": {"all_electron_a_in_HSE06_MHz": -416, "VASP's_error_percent": {"HSE06": 1, "r²SCAN": -5, "PBEsol": 2}}, "with pure p spin": {"all_electron_a_in_HSE06_MHz": -145, "VASP's_error_percent": {"HSE06": 3, "r²SCAN": -15, "PBEsol": 8}}, "VASP's_error_in_b_in_HSE06_percent": -1}}, "¹⁴N": {"I": "1", "γ/2π_MHz/T": 3.078, "Q_barn": 0.02044, "natural_abundance_percent": 99.632, "tests_on_radicals": {"with s-like spin": {"all_electron_a_in_HSE06_MHz": 127, "VASP's_error_percent": {"HSE06": 2, "r²SCAN": 13, "PBEsol": 5}}, "with pure p spin": {"all_electron_a_in_HSE06_MHz": 26.2, "VASP's_error_percent": {"HSE06": 6, "r²SCAN": 67, "PBEsol": 22}}, "VASP's_error_in_b_in_HSE06_percent": 3}}, "¹¹B": {"I": "3/2", "γ/2π_MHz/T": 13.663, "Q_barn": 0.04059, "natural_abundance_percent": 80.1, "tests_on_radicals": {"with s-like spin": {"all_electron_a_in_HSE06_MHz": 375, "VASP's_error_percent": {"HSE06": 1, "r²SCAN": 2, "PBEsol": 4}}, "with pure p spin": {"all_electron_a_in_HSE06_MHz": -22.0, "VASP's_error_percent": {"HSE06": 99, "r²SCAN": -81, "PBEsol": 5}}, "VASP's_error_in_b_in_HSE06_percent": 2}}}, "about_the_shells": "No symmetry was imposed on the runs. The approximate point group has those of the crystal's operations that keep the nearby atoms within 0.07 Å (0.2 Å in a flexible network, if its bonds match), and the main spins and their couplings within 15%, in HSE06 or on a mesh if one was run. Spins and tensors are averaged over it, since the supercell and its k-point often have less symmetry than the defect. Where they split like nuclei by more than that, the group found is too low. A shell is the nuclei of one element that lie about as far from the defect's middle and whose principal values match within about 5% of the largest, by symmetry or by chance. Its values are their mean, and its place, neighbours and axis are those of one of them. Only the defect's own atoms, those with the most spin and the most strongly coupled are given, and none that lies nearly as close to the defect's image in the next cell. The values are for one frozen structure, whose spin can be gathered on fewer atoms than ESR finds. A real centre that hops or tunnels between like distortions shows their average, and one on another of the host's sites may differ.", "approximate_point_group": "Cs", "shells": [{"nucleus": "¹³C", "count": 1, "role": "the defect's own and the one with the most spin in HSE06", "place_Å": "0.12 1.00 -1.00", "neighbours": "3 N at 1.45 Å", "spin_on_each_atom": {"HSE06": 0.614, "DD-PBE0": 0.61, "r²SCAN": 0.619, "PBEsol": 0.52}, "spin_in_its_sphere_in_HSE06": {"s": 0.039, "p": 0.416}, "isotropic_a_MHz": {"HSE06": 187, "DD-PBE0": 181, "r²SCAN": 228, "PBEsol": 118}, "core's_part_of_a_in_HSE06_MHz": -98.0, "axial_b_MHz": {"HSE06": 79.8, "DD-PBE0": 79.4, "r²SCAN": 83.5, "PBEsol": 68.0}, "principal_values_in_HSE06_MHz": [346, 107, 107], "axis_of_b_in_HSE06": "0.57 0.58 -0.58"}, {"nucleus": "²⁹Si", "count": 1, "role": "the defect's own", "place_Å": "-0.12 -1.00 1.00", "from_the_nearest_atom_with_the_most_spin_Å": 2.84, "neighbours": "4 N at 1.63 to 1.69 Å", "spin_on_each_atom": {"HSE06": 0.005, "DD-PBE0": 0.005, "r²SCAN": 0.005, "PBEsol": 0.009}, "spin_in_its_sphere_in_HSE06": {"s": -0.001, "d": 0.004}, "isotropic_a_MHz": {"HSE06": 6.68, "DD-PBE0": 6.5, "r²SCAN": 6.37, "PBEsol": 4.81}, "axial_b_MHz": {"HSE06": 0.57, "DD-PBE0": 0.58, "r²SCAN": 0.61, "PBEsol": 0.7}, "principal_values_in_HSE06_MHz": [7.81, 6.28, 5.96], "axis_of_b_in_HSE06": "0.00 0.71 0.71"}, {"nucleus": "¹⁴N", "count": 1, "place_Å": "-1.19 -0.13 0.13", "from_the_nearest_atom_with_the_most_spin_Å": 2.07, "neighbours": "2 B at 1.49 Å and 1 Si at 1.63 Å", "spin_on_each_atom": {"HSE06": 0.144, "DD-PBE0": 0.144, "r²SCAN": 0.135, "PBEsol": 0.14}, "spin_in_its_sphere_in_HSE06": {"s": 0.022, "p": 0.095}, "isotropic_a_MHz": {"HSE06": 67.9, "DD-PBE0": 67.5, "r²SCAN": 69.0, "PBEsol": 64.6}, "core's_part_of_a_in_HSE06_MHz": -6.5, "axial_b_MHz": {"HSE06": 7.71, "DD-PBE0": 7.7, "r²SCAN": 7.39, "PBEsol": 7.12}, "principal_values_in_HSE06_MHz": [83.3, 60.2, 60.1], "axis_of_b_in_HSE06": "0.63 0.55 -0.55", "quadrupole_coupling_eQVzz/h_MHz": {"HSE06": -1.49, "DD-PBE0": -1.49, "r²SCAN": -1.51, "PBEsol": -1.06}, "η_in_HSE06": 0.62}, {"nucleus": "¹¹B", "count": 2, "place_Å": "1.76 2.64 -0.83", "from_the_nearest_atom_with_the_most_spin_Å": 2.32, "neighbours": "4 N at 1.54 to 1.57 Å", "spin_on_each_atom": {"HSE06": 0.021, "DD-PBE0": 0.021, "r²SCAN": 0.02, "PBEsol": 0.022}, "spin_in_its_sphere_in_HSE06": {"s": 0.004, "p": 0.007}, "isotropic_a_MHz": {"HSE06": 20.0, "DD-PBE0": 20.0, "r²SCAN": 21.6, "PBEsol": 18.2}, "core's_part_of_a_in_HSE06_MHz": -0.71, "axial_b_MHz": {"HSE06": 1.54, "DD-PBE0": 1.54, "r²SCAN": 1.53, "PBEsol": 1.3}, "principal_values_in_HSE06_MHz": [23.1, 19.4, 17.6], "axis_of_b_in_HSE06": "0.62 0.62 -0.49", "quadrupole_coupling_eQVzz/h_MHz": {"HSE06": 0.42, "DD-PBE0": 0.42, "r²SCAN": 0.43, "PBEsol": 0.43}, "η_in_HSE06": 0.41}, {"nucleus": "¹¹B", "count": 1, "place_Å": "-0.06 2.64 -2.64", "from_the_nearest_atom_with_the_most_spin_Å": 2.32, "neighbours": "4 N at 1.54 to 1.57 Å", "spin_on_each_atom": {"HSE06": 0.019, "DD-PBE0": 0.019, "r²SCAN": 0.018, "PBEsol": 0.02}, "spin_in_its_sphere_in_HSE06": {"s": 0.003, "p": 0.006}, "isotropic_a_MHz": {"HSE06": 18.0, "DD-PBE0": 17.9, "r²SCAN": 19.4, "PBEsol": 16.3}, "core's_part_of_a_in_HSE06_MHz": -0.53, "axial_b_MHz": {"HSE06": 1.4, "DD-PBE0": 1.4, "r²SCAN": 1.37, "PBEsol": 1.18}, "principal_values_in_HSE06_MHz": [20.8, 17.5, 15.7], "axis_of_b_in_HSE06": "0.42 0.64 -0.64", "quadrupole_coupling_eQVzz/h_MHz": {"HSE06": 0.32, "DD-PBE0": 0.32, "r²SCAN": 0.32, "PBEsol": 0.34}, "η_in_HSE06": 0.67}, {"nucleus": "¹¹B", "count": 2, "place_Å": "1.76 0.82 1.00", "from_the_nearest_atom_with_the_most_spin_Å": 2.59, "neighbours": "4 N at 1.54 to 1.60 Å", "spin_on_each_atom": {"HSE06": 0.009, "DD-PBE0": 0.009, "r²SCAN": 0.01, "PBEsol": 0.011}, "spin_in_its_sphere_in_HSE06": {"s": 0.001, "p": 0.005}, "isotropic_a_MHz": {"HSE06": 5.02, "DD-PBE0": 5.01, "r²SCAN": 6.28, "PBEsol": 4.35}, "core's_part_of_a_in_HSE06_MHz": -0.88, "axial_b_MHz": {"HSE06": 1.26, "DD-PBE0": 1.26, "r²SCAN": 1.31, "PBEsol": 1.18}, "principal_values_in_HSE06_MHz": [7.54, 4.15, 3.37], "axis_of_b_in_HSE06": "0.80 -0.31 0.51", "quadrupole_coupling_eQVzz/h_MHz": {"HSE06": -0.58, "DD-PBE0": -0.58, "r²SCAN": -0.59, "PBEsol": -0.56}, "η_in_HSE06": 0.77}, {"nucleus": "¹¹B", "count": 2, "place_Å": "-0.10 -1.00 -2.60", "from_the_nearest_atom_with_the_most_spin_Å": 2.57, "neighbours": "4 N at 1.55 to 1.60 Å", "spin_on_each_atom": {"HSE06": 0.009, "DD-PBE0": 0.009, "r²SCAN": 0.009, "PBEsol": 0.01}, "spin_in_its_sphere_in_HSE06": {"s": 0.001, "p": 0.005}, "isotropic_a_MHz": {"HSE06": 4.79, "DD-PBE0": 4.77, "r²SCAN": 5.99, "PBEsol": 4.05}, "core's_part_of_a_in_HSE06_MHz": -0.8, "axial_b_MHz": {"HSE06": 1.22, "DD-PBE0": 1.21, "r²SCAN": 1.25, "PBEsol": 1.11}, "principal_values_in_HSE06_MHz": [7.22, 3.93, 3.21], "axis_of_b_in_HSE06": "0.32 0.54 0.78", "quadrupole_coupling_eQVzz/h_MHz": {"HSE06": 0.58, "DD-PBE0": 0.58, "r²SCAN": 0.59, "PBEsol": 0.57}, "η_in_HSE06": 0.25}, {"nucleus": "¹¹B", "count": 2, "place_Å": "-1.88 2.60 -0.78", "from_the_nearest_atom_with_the_most_spin_Å": 2.58, "neighbours": "4 N at 1.55 to 1.61 Å", "spin_on_each_atom": {"HSE06": 0.009, "DD-PBE0": 0.009, "r²SCAN": 0.009, "PBEsol": 0.01}, "spin_in_its_sphere_in_HSE06": {"s": 0.001, "p": 0.005}, "isotropic_a_MHz": {"HSE06": 4.27, "DD-PBE0": 4.26, "r²SCAN": 5.49, "PBEsol": 3.6}, "core's_part_of_a_in_HSE06_MHz": -0.84, "axial_b_MHz": {"HSE06": 1.22, "DD-PBE0": 1.22, "r²SCAN": 1.26, "PBEsol": 1.13}, "principal_values_in_HSE06_MHz": [6.72, 3.38, 2.72], "axis_of_b_in_HSE06": "-0.54 0.78 0.32", "quadrupole_coupling_eQVzz/h_MHz": {"HSE06": 0.54, "DD-PBE0": 0.54, "r²SCAN": 0.55, "PBEsol": 0.53}, "η_in_HSE06": 0.15}], "agreement_between_methods": {"about": "Each is against HSE06. The overlap is 1 − Σ|s − s′|/Σ(|s| + |s′|) over all atoms, and is 1 where their spins are the same. The counts and the mean are over the shells above that have a principal value of 5 MHz or more in HSE06, and the mean is of the changes' sizes, in the principal value whose axis lies nearest to that of HSE06's largest. DD-PBE0 has nearly HSE06's share of exact exchange in this host, so their agreement is little test.", "DD-PBE0": {"overlap_of_the_atoms'_spins": 1.0, "shells_with_the_same_sign_of_a": "8 of 8", "same_strongest_shell": true, "mean_change_in_the_largest_principal_value_percent": 1}, "r²SCAN": {"overlap_of_the_atoms'_spins": 0.98, "shells_with_the_same_sign_of_a": "8 of 8", "same_strongest_shell": true, "mean_change_in_the_largest_principal_value_percent": 11}, "PBEsol": {"overlap_of_the_atoms'_spins": 0.9, "shells_with_the_same_sign_of_a": "8 of 8", "same_strongest_shell": true, "mean_change_in_the_largest_principal_value_percent": 14}}, "host_crystal": {"space_group": "F-43m", "primitive_cell_Å": ["1.8049 -1.8049 0.0000", "-1.8049 0.0000 -1.8049", "1.8049 1.8049 0.0000"], "supercell_matrix": [[-3, 0, 3], [-3, 0, -3], [-3, -6, -3]], "nearest_image_Å": 10.8}, "run_times": ["a rough start in PBEsol or PBEsol+U, an HSE06 relaxation, and the couplings in HSE06 and then in the three other methods, in VASP (216 atoms): 3,544 s on 16 vCPUs (AMD EPYC)."]}